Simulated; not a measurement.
{"property": "adsorption energy", "adsorbate": "SiH2I2", "adsorbate_name": "diiodosilane", "adsorbate_formula": "H2I2Si", "surface": "a free monolayer of MoS₂", "series": ["Adsorption of the disubstituted silanes, SiH2X2, on a free monolayer of MoS₂, changing the group X", "Adsorption of SiH2I2 on layered materials, changing the material"], "definition": "The energy of the slab with one adsorbate, less those of the relaxed clean slab and the free adsorbate, so that a negative one means binding. It has no zero-point, thermal or spin–orbit term.", "method": "Plane-wave PAW DFT, with a dipole correction and Gaussian smearing of 0.01 eV, extrapolated to none. r²SCAN+rVV10 relaxed the slabs at a cutoff of 570 eV with a shifted 2×2 mesh. rev-vdW-DF2, RPBE-D3, HSE06-D3 and ωB97M-V are self-consistent single points on those structures, at 510 eV (570 for ωB97M-V). D3 is the dftd3 library's, with zero damping for RPBE and Becke–Johnson damping for HSE06. The free adsorbate is in a box, at Γ. The DFT code's cutoffs are the middle of a smooth edge, and its single points have its search for lower electronic states. The slab's runs have no spin, and that with the adsorbate was tested for a magnetic state.", "slab": "The sheet has the bulk crystal's lattice, and one atom is held so that it can't drift. Its cell has 32 S and 16 Mo, and one adsorbate on one side, which is 0.72 per nm².", "search": "The learned potential PET-MAD with D3 proposed poses from 80 starts and 48 further moves. DFT took a few steps in 10 trials, and went on to relax 4. The search was for the whole molecule, and didn't look for its reactions, whose products may lie much lower. Starts were put in contact, so a barrier may lie between the gas and a structure here.", "known_errors": "Against 9 measured energies of hydrocarbons, N₂ and CO on graphite or graphene, r²SCAN+rVV10 passed our check. It missed them by 0.01 eV on average (3% of their mean), and changes between like cases by 0.02 eV (7%). The other methods' errors in the energies were 6% in rev-vdW-DF2 and 6% in RPBE-D3. None of those adsorbates had I or Si, so this case counts as unchecked. In 76 adsorptions of molecules on silicon and, less often, its oxide and nitride, mostly weak ones, the mean differences from our values corrected to CCSD(T) were 8% (0.05 eV) for r²SCAN+rVV10, 10% for rev-vdW-DF2, 12% for ωB97M-V, 15% for RPBE-D3 and 17% for HSE06-D3. In 70 random cases, two searches that were at least as thorough as this one differed by over 0.05 eV in five (by up to 1.2 eV, or about 50%), and in a sixth only one of them found a minimum with the molecule whole. So a lower structure is missed in a few per cent or more. In 25 cases, 1.3 to 2 times the area moved the energy by 0.02 eV on average (1%), and 0.19 at most. In 27 cases on nine crystalline faces, a slab half as thick again moved it by 0.01 eV on average (1%) and 0.08 at most, but on rutile TiO₂(110) the thickness moved it by up to 0.3 eV (12%).", "adsorption_energy_eV": {"r²SCAN+rVV10": -0.43, "rev-vdW-DF2": -0.43, "RPBE-D3": -0.51, "HSE06-D3": -0.79, "ωB97M-V": -0.55}, "agreement": "The 5 functionals agree on the sign. They span 0.36 eV, or 84% of r²SCAN+rVV10's value.", "in_r²SCAN+rVV10": {"geometry": {"about": "A bond here is a distance within 0.4 Å of the sum of two covalent radii, or 0.3 Å with H.", "binding": "No atom of it is within bonding distance of the surface, and it has no ordinary hydrogen bond.", "pair_that_comes_nearest_to_a_bond_ang": {"adsorbate I to surface S": 3.88}, "height_of_its_lowest_I_over_the_outermost_S_ang": 3.53, "its_most_changed_bonds_free_and_adsorbed_ang": {"I–Si": [[2.435, 2.438], [2.435, 2.437]], "Si–H": [[1.475, 1.477], [1.475, 1.475]]}, "largest_move_in_the_slab_but_for_H_ang": {"Mo": 0.01}, "shortest_distance_to_its_periodic_images_ang": 8.66}, "parts_of_the_energy_eV": {"straining_the_slab": 0.0, "straining_the_adsorbate": 0.0, "joining_the_two_in_those_shapes": -0.43}, "rVV10's_term_within_the_whole_eV": -0.33, "bader_charges_e": {"net_on_the_adsorbate's_atoms": 0.04}, "dipole_of_the_free_adsorbate_debye": 0.78, "shift_of_the_vacuum_level_on_adsorption_eV": -0.1, "vibrations": {"about": "Harmonic and unscaled. The slab is fixed. Modes against the surface are rough, and those under 100 cm⁻¹ aren't listed.", "free_per_cm": [2261, 2242, 929, 792, 664, 497, 395, 326], "adsorbed_per_cm": [2260, 2234, 918, 779, 659, 492, 389, 325], "change_of_zero_point_energy_on_adsorption_eV": 0.01}, "structure": {"about": "In Å, from the slab's nearest atom, with z along the outward normal.", "cell_ang": [[12.693, 0.0, 0.0], [-6.346, 10.992, 0.0], [0.0, 0.0, 24.0]], "adsorbate": ["Si -1.59 -0.25 3.71", "H -1.58 0.73 2.61", "H -1.57 0.41 5.03", "I 0.40 -1.64 3.53", "I -3.63 -1.57 3.54"], "nearest_atoms_of_the_slab": ["S 0.00 0.00 0.00", "S -3.17 0.00 0.00", "S -1.59 2.74 0.00", "S 1.59 -2.75 0.00", "S -4.76 -2.75 0.00", "Mo -1.59 0.91 -1.56", "S -1.59 -2.75 0.01", "S 1.59 2.74 0.01", "S -4.76 2.74 0.01", "S -6.34 -0.01 0.01"]}}, "orbital_levels_from_the_vacuum_eV": {"about": "A thin slab's edges differ from a thick crystal's, and may be those of either face. An empty level within 1.2 eV of the vacuum is left out.", "r²SCAN+rVV10": {"clean_slab_over_the_whole_zone": {"highest_filled": -6.16, "lowest_empty": -4.4}, "free_adsorbate": {"highest_filled": -6.93, "lowest_empty": -2.03}, "clean_slab_on_the_mesh": {"highest_filled": -6.19, "lowest_empty": -4.34}, "with_the_adsorbate_on_the_mesh": {"highest_filled": -6.06, "lowest_empty": -4.24, "shares_of_those_on_the_adsorbate": [0.02, 0.0]}}, "HSE06": {"clean_slab_over_the_whole_zone": {"highest_filled": -6.38, "lowest_empty": -4.23}, "free_adsorbate": {"highest_filled": -7.38, "lowest_empty": -1.9}, "clean_slab_on_the_mesh": {"highest_filled": -6.44, "lowest_empty": -4.16}, "with_the_adsorbate_on_the_mesh": {"highest_filled": -6.36, "lowest_empty": -4.09, "shares_of_those_on_the_adsorbate": [0.02, 0.0]}}}, "runs_below": "They are those on the slab with its adsorbate, and any that ran out of memory. The references' had like inputs, and are left out with their warnings. The first steps were stopped after six on purpose, which the DFT code can call a failure.", "run_times": ["search for poses with the learned potential PET-MAD-S 1.6.0 and D3 (53 atoms): 300 s on 16 vCPUs (AMD EPYC).", "r²SCAN+rVV10 first steps from several poses in the DFT code, 3 runs (53 atoms): 174 to 601 s each on 8 vCPUs (AMD EPYC).", "r²SCAN+rVV10 relaxation, 4 runs (53 atoms): 39 to 60 s each on 8 vCPUs (AMD EPYC).", "r²SCAN+rVV10 forces at displaced structures, for vibrations, in the DFT code (53 atoms): 1,326 s on 8 vCPUs (AMD EPYC).", "r²SCAN+rVV10 single point, 2 runs (53 atoms): 446 to 790 s each on 8 vCPUs (AMD EPYC).", "rev-vdW-DF2 and RPBE single points (53 atoms): 56 s on 8 vCPUs (AMD EPYC).", "HSE06 single point (53 atoms): 16 s on one H200.", "ωB97M-V single point (53 atoms): 44 s on one H200."]}